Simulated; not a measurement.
{"formula": "ZnSO4", "space_group": "Cmcm", "property": "surface energy and band edges", "of": {"face": "(1 1 2)", "termination": "O, with O at 0.26 Å and O at 0.46 Å beneath it as cut"}, "method": {"name": "r²SCAN on a slab, with HSE06 for the band edges that are marked so", "program": "dft", "known_error": "In our tests on ten faces, ionisation energies were on average 0.4 eV off in HSE06 and 0.8 in r²SCAN, and up to 1.1 and 1.7 too low (MgO), and seven faces' affinities 0.3 and 0.4 eV off on average, and up to 0.9 and 1.2; the surface energy is untested."}, "notes": ["The cut breaks 7.8 Zn–O (2.16 Å) and 3.9 S–O (1.46 Å) bonds per nm², for the two new faces together.", "The slab is bare and stoichiometric. A learned potential (PET-OMat) chose its cut and starting positions, from which r²SCAN relaxed it, with its middle held. A reconstruction may have been missed.", "The remaining notes are on the crystal's structure and ground state.", "The gap in r²SCAN is typically 20 to 30% too narrow, by our tests."], "caution": "Some of these results are doubtful; see the notes after them.", "values": {"surface_energy_J_per_m2": 0.39, "ionisation_energy_eV": 8.21, "electron_affinity_eV": 3.68, "ionisation_energy_hse06_eV": 9.15, "electron_affinity_hse06_eV": 3.25, "gap_at_face_eV": 4.54, "tensile_surface_stress_averaged_over_directions_N_per_m": 0.4, "outer_atoms_move_out_from_slab_middle_A": {"O": -0.04}}, "structure": {"cell": {"a": 5.22, "b": 7.867, "c": 6.483}, "sites": [["Zn", "4a", 0, 0, 0], ["S", "4c", 0, 0.3501, 0.25], ["O", "8f", 0, 0.2488, 0.0612], ["O", "8g", 0.2328, 0.4621, 0.25]], "relaxed_in": "r²SCAN", "starting_structure": "a calculated one from the Alexandria database", "slab": {"atoms": 72, "thickness_A": 15.6, "surface_cell": {"a": 4.72, "b": 10.9, "gamma": 95.5}}}, "ground_state": {"method": "r²SCAN", "program": "dft", "energy_above_hull_meV_per_atom": 0, "magnetic_order": "none"}, "notes_on_the_results": {"notes": ["Relaxing forms new S–O bonds of 1.49 Å in place of severed ones.", "It moves O atoms by up to 1.9 Å, so the values are of a face that has rearranged, and may no longer end as it was cut.", "The surface energy isn't converged with thickness: a thinner slab gives 0.46 J/m².", "The surface stress isn't converged with thickness: a thinner slab gives 0.7 N/m.", "Another cut of this face gives 0.48 J/m²."]}, "run_times": {"this_property": ["The learned potential PET-OMat, first guess at the structure, which DFT may not use (12 atoms): 15 s on 4 vCPUs (AMD EPYC).", "The learned potential PET-OMat, screening and relaxations of candidate slabs, 3 runs (at most 128 atoms): from 2.2 min (1 face) to 12 min (13 faces) on 16 vCPUs (AMD EPYC), summing to 18 min.", "r²SCAN relaxation in a fixed cell, 10 runs (cell with vacuum): from 15 s (36 atoms, 12 k-points, 6 steps) to 72 s (72 atoms, 8 k-points, 7 steps) on 16 vCPUs (Intel Xeon), summing to 6.3 min.", "r²SCAN single point, 13 runs (cell with vacuum): from 16 s (48 atoms, 10 k-points) to 84 s (72 atoms, 9 k-points) on 16 vCPUs (Intel Xeon), summing to 7.1 min.", "r²SCAN single point, 5 runs: from 13 s (12 atoms, 120 k-points) to 33 s (36 atoms, 6 k-points, cell with vacuum) on 4 vCPUs (Intel Xeon), summing to 2.0 min.", "r²SCAN single point with band energies, 5 runs (cell with vacuum): from 41 s (60 atoms, 20 k-points, bands at 22 k-points) to 3.5 min (120 atoms, 9 k-points, bands at 17 k-points) on 16 vCPUs (Intel Xeon), summing to 7.0 min.", "r²SCAN single point with band energies, 2 runs (12 atoms, bands at 1 k-point): 6 s (48 k-points) and 7 s (64 k-points) on 4 vCPUs (Intel Xeon).", "HSE06 single point, 6 runs: from 5 s (12 atoms, 48 k-points) to 2.0 min (72 atoms, 4 k-points, cell with vacuum) on 16 vCPUs (Intel Xeon), summing to 6.5 min.", "Together these used 12 vCPU-hours.", "These runs were for 5 cuts of its faces together."]}}